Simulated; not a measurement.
{"formula": "U4PdGa12", "space_group": "Im-3m", "property": "altermagnetism and spin splitting", "method": {"name": "r²SCAN", "program": "dft", "known_error": "Its classing of a given order agreed with a second analysis for all 137 antiferromagnets in our tests, so it is as sure as the calculated order and structure."}, "notes": ["These values belong to the calculated collinear order, which may well not be the real one, and another order would have others.", "In the calculated order, spins are opposed in all of the U–U pairs at 4.31 Å and in none at 6.09 Å. The real crystal's pattern can be another.", "The values leave out spin–orbit coupling.", "The remaining notes are on the crystal's structure and ground state.", "A partly filled 5f shell has several states in r²SCAN, and a calculation can end in one that is up to 0.1 eV per atom above the lowest, with another gap and another ranking of the magnetic orders. In our tests, r²SCAN's volumes for metals with moments on uranium ran from 4% too small to 7% too large.", "The moments on uranium are the spins alone, without the orbital moment, which opposes the spin and is usually as large or larger. The real moments on uranium, and their order, may be quite different, and in many such metals they vanish.", "DFT can miss strong correlation in the 5f bands of uranium, so the real states at the Fermi level may be quite different.", "r²SCAN can give a metal moments that are too large, or that the real one lacks, and can choose the wrong order."], "values": {"is_altermagnet": false, "largest_spin_moment_within_a_sphere_μB": 2.32, "best_other_order_less_best_altermagnet_meV_per_magnetic_atom": -26}, "structure": {"cell": {"a": 8.615}, "sites": [["U", "8c", 0.25, 0.25, 0.25], ["Pd", "2a", 0, 0, 0], ["Ga", "12d", 0.25, 0, 0.5], ["Ga", "12e", 0.2947, 0, 0]], "relaxed_in": "r²SCAN", "starting_structure": "a calculated one from the Materials Project"}, "ground_state": {"method": "r²SCAN", "program": "dft", "energy_above_hull_meV_per_atom": 0, "magnetic_order": "antiferromagnetic"}, "notes_on_the_results": {"notes": ["It isn't an altermagnet, since a translation takes one spin's atoms to the other's, which makes the two spins' bands the same at every k-point. Of the orders that were searched, the best altermagnet lies 26 meV per U higher. That compares the best order of each sort on the structure and k-points of the search's rougher runs, and so leaves out what each gains by relaxing."]}}